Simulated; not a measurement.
{"formula": "La4Zr3O12", "space_group": "P1", "property": "point defect", "of": {"defect": "Nd on La's site", "site": ["La", "1a", 0.5629, 0.0938, 0.2636]}, "method": {"name": "r²SCAN supercell at one k-point, searched from several starting structures in PBEsol, corrected for its size, and set against HSE06's band edges, with the 4f electrons of Nd held in the core, as many as Nd³⁺ has", "program": "VASP 6.6.1, with our DFT code for the band edges and the permittivity, and pydefect 0.10.1 for the correction", "known_error": "This sort of defect wasn't checked systematically, but donors' levels deeper than 0.1 eV were 0.4 eV from measured ones on average, and anion vacancies' 0.6 eV; any level at which the 4f shell of Nd gains or loses an electron is missing, and so is any charge that needs one; formation energies were 0.5 eV off for Schottky and Frenkel pairs, nearly all in halides, and a like calculation of neutral oxygen vacancies was 0.8 eV off."}, "notes": ["An electron that might trap itself beside it wasn't sought. Only the nearest neighbours are listed, so longer bonds may be left out. HSE06 often makes so wide a gap too narrow, by a few tenths of an eV or, in the widest, by over 2 eV, so levels may lie further from one edge or both than is given, and one just inside the true gap may be missed. The edges' error also passes into the formation energies of charged states, and of those with a shallow or localised carrier.", "The remaining notes are on the crystal's structure and ground state.", "The gap in r²SCAN is typically 20 to 30% too narrow, by our tests."], "caution": "Some of these results are doubtful; see the notes after them.", "structure": {"cell": {"a": 6.622, "b": 6.635, "c": 6.638, "alpha": 98.03, "beta": 98.81, "gamma": 100.44}, "sites": [["La", "1a", 0, 0, 0], ["La", "1a", 0.0981, 0.2662, 0.5671], ["La", "1a", 0.4024, 0.788, 0.7201], ["La", "1a", 0.5629, 0.0938, 0.2636], ["Zr", "1a", 0.3245, 0.5352, 0.1561], ["Zr", "1a", 0.7177, 0.4068, 0.8758], ["Zr", "1a", 0.8445, 0.7008, 0.4631], ["O", "1a", 0.023, 0.3791, 0.9584], ["O", "1a", 0.1016, 0.9446, 0.6737], ["O", "1a", 0.1052, 0.5824, 0.4159], ["O", "1a", 0.275, 0.2513, 0.2676], ["O", "1a", 0.2855, 0.81, 0.0546], ["O", "1a", 0.3974, 0.4544, 0.8392], ["O", "1a", 0.5244, 0.7588, 0.4076], ["O", "1a", 0.6384, 0.0971, 0.9184], ["O", "1a", 0.663, 0.4872, 0.1846], ["O", "1a", 0.7522, 0.3183, 0.5696], ["O", "1a", 0.7701, 0.6994, 0.7692], ["O", "1a", 0.8801, 0.9529, 0.3097]], "relaxed_in": "r²SCAN", "starting_structure": "a guess, made by putting other elements into another crystal's structure, and relaxing or resizing it with learned potentials"}, "values": {"host_band_gap_eV": 5.47, "stable_charges": [0], "further_charges_may_be_stable": true, "transition_levels": [], "formation_energy_with_fermi_level_at_valence_band_top_eV": {"0": -0.05}, "formation_energy_with_fermi_level_in_mid_gap_eV": -0.05, "growth_for_these_energies": {"favours_the_defect": "most", "chemical_potentials_from_elements_at_0_K_eV": {"Nd": -7.39, "La": -7.56}, "in_equilibrium_with": ["the phases into which the crystal would decompose, in its place", "solid La₂O₃ from the Materials Project", "solid Nd₂O₃ from the Materials Project"]}}, "ground_state": {"method": "r²SCAN", "program": "our DFT code", "energy_above_hull_meV_per_atom": 65, "magnetic_order": "none"}, "notes_on_the_results": {"notes": ["Charges from +2 to −2 were calculated, in a supercell of 57 atoms whose images lie 9.5 Å apart. There, at one mean-value k-point, away from Γ, VASP relaxed 19 defect structures with PBEsol, and then, with r²SCAN, the best at each charge that the defect held. A relaxation stops, often at its first step in the second functional, once it is predicted to gain under 4 meV more in the first or 8 meV in the second, and that gain is counted. One that runs out of steps may have up to 50 meV left. The size correction (after Kumagai and Oba) uses a static permittivity of 22 to 30 by axis. Of three sites it is on the one that is lowest at a charge of 0, by 0.03 and 0.05 eV in PBEsol. Its other charges were started only there, and on another site its levels may differ. Of the four sites that La has, only three were calculated.", "Aligned by the mean electrostatic potential, HSE06's valence-band top lies 0.70 eV below r²SCAN's, and its conduction-band bottom 0.38 eV above r²SCAN's, whose gap is 4.39 eV with the supercell's settings. Unless it is said below, a deep level stays put while those edges move, so its depth changes by that edge's shift.", "At a charge of 0, it has 7 O at 2.32 to 2.70 Å, where La had 7 O at 2.34 to 2.72 Å. At a charge of −1, with one unpaired electron and 53% of the atoms' spin on one Zr and one La, it has 7 O at 2.33 to 2.66 Å, where La had 7 O at 2.34 to 2.72 Å. At a charge of −2, it has 6 O at 2.32 to 2.59 Å, where La had 7 O at 2.34 to 2.72 Å (of which 1 O is now 2.97 Å away). At a charge of +1 the defect has the localised hole. It is shared by two O, which close from 2.65 to 2.28 Å and hold 41% and 39% of its orbital.", "At a charge of +2 it or the atoms near it can rearrange, but the best such structure that was found misses being stable by 0.53 eV where it comes nearest: it has 7 O at 2.28 to 2.53 Å, where La had 7 O at 2.34 to 2.72 Å, and lies 0.3 Å off the site, and 2 O atoms have moved 0.8 to 0.9 Å off their sites, and two O have formed a bond of 1.55 Å.", "These energies put the crystal 65 meV per atom above its competing phases of other formulas, so it is taken as level with them, which narrows the chemical potentials' range or fixes them.", "The following capture's numbers are only for information, and aren't settled, since the energy of one of its two charges isn't. At a charge of +1 the defect can capture an electron from the conduction-band bottom, which frees 4.65 eV. The atoms then move, by 3.6 amu^½ Å in mass-weighted distance, and give 1.40 eV to phonons, so the emission peaks at 3.25 eV. Of that relaxation, 0.34 eV is the correction for the cell's size, mostly for the ions' polarisation beyond it. The motion and its forces are only those within the cell. By the forces that set off that motion, the phonons' mean energy is 54 meV, and so the Huang–Rhys factor is 26. That makes the band 0.65 eV wide at half its height in the cold, and 0.73 eV at 300 K. The two states' parabolas cross 1.9 eV up, which is the classical barrier to capture without light. Any error in HSE06's gap passes into these energies.", "The 4f electrons of Nd are held in the core, so any band edge, level or trapping that they would bring is left out. Much of the conduction-band bottom lies on La, whose 4f levels r²SCAN misplaces, so the defect's levels are less sure than usual.", "At a charge of −1, but for the move of the conduction-band bottom to HSE06's, electrons are bound hardly more deeply than in the perfect crystal, if at all, and may lie on the host. So that charge isn't counted. A hole traps itself beside it by 0.82 eV, and in the perfect crystal by 1.03 eV, so the defect hardly binds it, and the energy and levels at a charge of +1 aren't counted. Whether a charge more negative than 0 is stable isn't known, since that turns on an energy that this method can't give.", "These numbers aren't settled, and are only for information. With the Fermi level at the valence-band top, the formation energy came out at −0.34 eV at a charge of +2, −0.87 eV at +1, 4.70 eV at −1 and 9.71 eV at −2. A localised carrier's energy is from an orbital of the distorted cell without it, and moves with its band edge from r²SCAN to HSE06. Counted from the valence-band top, the runs put the level (+1/0) at 0.82 eV, the level (0/−1) at 4.75 eV and the level (−1/−2) at 5.01 eV.", "O₂ is taken as no richer than at 1000 K and 1 bar, and all else is at 0 K. No growth is in equilibrium with so unstable a crystal. Its own atoms' chemical potentials are on average 0.06 eV higher than those that are used, and one element's may be many times that, which would shift the formation energies, but not the levels. When neutral it costs about nothing, so it mixes freely with the host.", "The remaining notes are on the crystal's structure and ground state.", "Another structure of this formula, one built by analogy with a form of Y₄Zr₃O₁₂, in space group P-1, lies 24 meV per atom below the crystal."]}, "run_times": {"this_property": ["Our DFT code, r²SCAN single point (19 atoms, 36 k-points): 22 s on 4 vCPUs (AMD EPYC).", "Our DFT code, HSE06 single point with band energies (19 atoms, 3×3×3 k-mesh, bands at 6 k-points): 2.9 min on 16 vCPUs (AMD EPYC).", "Our DFT code, r²SCAN single point with band energies (19 atoms, 75 k-points, bands at 4 k-points): 12 s on 16 vCPUs (AMD EPYC).", "Our DFT code, r²SCAN DFPT Γ-point phonons, permittivity and Born charges with their ground state (19 atoms, 36 k-points, further k-points of its own for the field's response): 81 s on 16 vCPUs (AMD EPYC).", "pydefect, finite-size charge corrections, 24 runs: 2 to 5 s each on 4 vCPUs, summing to 71 s.", "Its runs, timed or not, include those on the perfect crystal, and any on an element, but not those behind its hull of competing phases."]}}